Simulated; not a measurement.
{"formula": "SnB4O7", "space_group": "Pmn2_1", "property": "point defect", "of": {"defect": "Cl on O's site", "site": ["O", "2a", 0, 0.768, 0.3361]}, "method": {"name": "HSE06 supercell at one k-point, with the atoms held where r²SCAN left them after a search in PBEsol, and corrected for its size", "program": "VASP 6.6.1, with our DFT code for the band gap and the permittivities, and pydefect 0.10.1 for the correction"}, "notes": ["Only the nearest neighbours are listed, so longer bonds may be left out.", "The remaining notes are on the crystal's structure and ground state.", "The measured crystal that matches it was made under high pressure, and may be only metastable at normal pressure.", "The gap in r²SCAN is typically 20 to 30% too narrow, by our tests."], "caution": "Some of these results are doubtful; see the notes after them.", "structure": {"cell": {"a": 10.872, "b": 4.451, "c": 4.237}, "sites": [["Sn", "2a", 0, 0.1705, 0], ["B", "4b", 0.1227, 0.6721, 0.445], ["B", "4b", 0.2489, 0.8238, 0.9143], ["O", "2a", 0, 0.768, 0.3361], ["O", "4b", 0.1382, 0.7273, 0.7744], ["O", "4b", 0.143, 0.3591, 0.3645], ["O", "4b", 0.2189, 0.8713, 0.2684]], "relaxed_in": "r²SCAN", "starting_structure": "a measured one from the Crystallography Open Database"}, "values": {"host_band_gap_eV": 4.79, "stable_charges": null, "transition_levels": [{"charges": "+1/-1", "above_valence_band_eV": null, "below_conduction_band_eV": null}]}, "ground_state": {"method": "r²SCAN", "program": "our DFT code", "energy_above_hull_meV_per_atom": 0, "magnetic_order": "none"}, "notes_on_the_results": {"notes": ["Charges from +1 to −1 were calculated, in a supercell of 120 atoms whose images lie 9.6 Å apart. There, at one mean-value k-point, away from Γ, VASP relaxed twelve defect structures with PBEsol, and then, with r²SCAN, the best at each charge that the defect held. A relaxation stops, often at its first step in the second functional, once it is predicted to gain under 4 meV more in the first or 8 meV in the second, and that gain is counted. One that runs out of steps may have up to 50 meV left. The size correction (after Kumagai and Oba) uses a static permittivity of 13 to 27 by axis. Of three sites it is on the one that is lowest at a charge of +1, by 0.42 and 1.24 eV in PBEsol. Its other charges were started only there, and on another site its levels may differ. Of the four sites that O has, only three were calculated.", "VASP then ran HSE06 on three of the defect's structures and on the perfect cell, with the atoms held. Those are the states that were stable in r²SCAN or might become so, and the hybrid hasn't tested any other charge. The valence-band top is the perfect cell's highest level, moved by r²SCAN's step from its k-point to the true top, and the gap of 4.8 eV is HSE06's by our DFT code. These values leave out spin–orbit coupling, which narrows the ground state's gap by 0.05 eV.", "As the Fermi level rises through the gap, the defect's charge seems to go from +1 to −1. (+1/−1) isn't settled: at a charge of 0, the study in r²SCAN, with self-interaction taken out, traps its electron, and the hybrid binds it less than that study does, and by under 0.6 eV if at all, on a structure from that study. Whatever that state's energy, the charges +1 and −1 cross 4.55 eV above the valence-band top and 0.25 eV below the conduction-band bottom, so the donor level is at least that deep. The charge of −1 may not be stable at all, since the state at a charge of 0 may lie lower.", "Counting from the valence-band top, the study from r²SCAN's energies, in the same gap, has (+1/0) at 4.19 eV. That study's energy at a charge of 0 isn't plain r²SCAN's, whose self-interaction tends to spread a carrier. The trapped electron's energy is taken from its orbital, as calculated in the same structure without that carrier.", "At a charge of +1, it has 2 B at 1.91 Å and 1 Sn at 2.75 Å, where O had 2 B at 1.47 Å and 1 Sn at 2.29 Å, and lies 0.3 Å off the site, and one Sn atom has moved 0.7 Å away from the defect's site. At a charge of −1, it has 1 B at 1.81 Å and 1 Sn at 2.66 Å, where O had 2 B at 1.47 Å and 1 Sn at 2.29 Å (of which 1 B is now 2.70 Å away), and one B atom has moved 1.2 Å away from the defect's site.", "With self-interaction taken out, the study in r²SCAN traps an electron 0.60 eV from the conduction-band bottom, at a charge of 0. Methods can differ by half an eV or more on such a carrier, even on one structure.", "At a charge of −1 the extra electrons spread widely from each of the search's usual starting structures that settled in PBEsol, whose conduction band lies too low. So three distorted starting structures were relaxed again at a k-point where that band lies 0.46 eV higher. The lowest structure that kept those electrons localised was relaxed in r²SCAN at the usual k-point, and kept them there too.", "These further numbers aren't settled. A state at a charge of 0 isn't counted, since a carrier is bound less than in r²SCAN with its self-interaction taken out. If it is counted, then by HSE06's own states, at +1, 0 and −1, the metastable (+1/0) lies 0.24 eV below the conduction-band bottom.", "No starting structure put a second electron into the first one's distortion, so a state with two may lie lower than any here, which would deepen its level or add one.", "HSE06 often makes so wide a gap too narrow, by a few tenths of an eV or, in the widest, by over 2 eV, so levels may lie further from one edge or both than is given, and one just inside the true gap may be missed."], "on_the_method": {"known_error": "Twenty donors' levels were 0.13 eV from measured ones on average, but the eight deeper than 0.1 eV were 0.3 off and the worst 1.2."}}, "run_times": {"this_property": ["Our DFT code, r²SCAN single point (24 atoms, 60 k-points): 15 s on 4 vCPUs (AMD EPYC).", "Our DFT code, HSE06 single point with band energies (24 atoms, 36 k-points, bands at 1 k-point): 51 s on 16 vCPUs (AMD EPYC).", "Our DFT code, r²SCAN single point with band energies (24 atoms, 147 k-points, bands at 4 k-points): 25 s on 4 vCPUs (AMD EPYC).", "Our DFT code, r²SCAN DFPT Γ-point phonons, permittivity and Born charges with their ground state (24 atoms, 60 k-points, further k-points of its own for the field's response): 56 s on 16 vCPUs (AMD EPYC).", "pydefect, finite-size charge corrections, 22 runs: 2 to 6 s each on 4 vCPUs (AMD EPYC), summing to 61 s.", "Its runs, timed or not, include those on the perfect crystal, and the semilocal search for the defect's structures."]}}